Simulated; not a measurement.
{"material": "amorphous Al₂O₃", "defect": "Be in place of Al", "method": "These results are calculated by density functional theory, in the hybrid HSE06 unless a key names another functional. The film is modelled by 6 periodic cells, with no surface, which were chosen from 8 for a low energy and a wide gap. First the learned potential PET-MAD-S 1.6 quenched them from the melt at about 60 K/ps, with springs to keep hot anions from pairing. r²SCAN then aged each by keeping whichever of over 100 local disturbances lowered it, and r²SCAN+rVV10 relaxed it to zero stress. Plain r²SCAN then relaxed its atoms once more. Each site is a random Al atom of a cell. The film only relaxes about the defect, and isn't melted or annealed with it, so an impurity that was there during growth may be bonded otherwise. Our plane-wave PAW DFT code relaxed each charge at fixed volume and spin, first in r²SCAN (500 eV) from distorted starts and from the neighbouring charges' structures, and then in HSE06 (450 eV) from the best of those, at the k-point (¼, ¼, ¼), with Γ too for the band edges. Spin–orbit coupling and zero-point motion are left out. Charged cells have Kumagai and Oba's correction, and vertical levels that of Gake et al., both in our own code, with the film's dielectric constants from perturbation theory in r²SCAN, at Γ in one to three of its cells.", "known_error": "In our tests, mostly on vacancies, H and main-group guests in oxides and nitrides, a site's thermodynamic level in HSE06 moved by 0.05 eV in VASP at the same structures (root mean square), by 0.2 in a cell four times as large, and by 0.2 with 60% more starts, which moved a mean of six sites by 0.1. Most hardly moved, and a few by 1 eV or more. Those starts moved HSE06's vertical levels by 0.4 eV, and formation energies in both HSE06 and r²SCAN by 0.2, apart from two sites in Si₃N₄. Where we compared them, HSE06's gaps of such cells lay from about 1.5 eV under measured ones (SiO₂ and AlN) to about 1 over (Nb₂O₅), so whether a level near an edge is in a real film's gap isn't settled.", "check_against_measurements": "In HSE06, eleven vertical levels in amorphous oxides were 0.9 eV from measured absorption, photoemission and detrapping energies (root mean square), which misses our bar of 0.6, though an absorption also has the attraction that these leave out. The error in a change was 1.2 eV, against 2.1 for predicting none. HSE06's thermodynamic levels in two silicate glasses failed against redox potentials in melts: under 80% of pairs were in order, and changes were worse than predicting none. A melt compensates each charge and these cells don't, and the errors follow the defect's charge, by about 1 eV for each unit.", "definitions": "A level is the Fermi level at which two relaxed charges are equal in energy, whatever barrier lies between them. A vertical level keeps the atoms of its first charge, and has no attraction between electron and hole. Each method's edges are its own highest filled and lowest empty levels of the same cell with nothing added. They can be tail states, and they and the film's own traps can lie on the miscoordinated atoms that a fast quench leaves. U is the level at which a charge gains an electron less that at which it loses one. It is given only at sites where every carrier is on or beside the defect, and the spin on the Be changes in both steps with no bond between anions made or broken, so its mean needn't be the difference of the mean levels. A carrier counts as spread if under about half of it lies in a sphere of 15 atoms' volume. So small a cell can't hold a shallow, hydrogen-like state. A state with no unpaired electron is spin-restricted. Each method has its own state of each charge, which is the lowest that it found, except that one with a spread carrier has to be 0.7 eV lower to count, and one with a carrier trapped elsewhere 0.5 eV. Charges that weren't tried can be lower, as the film itself can trap further carriers. A bond is any contact within 0.45 Å of the covalent radii's sum that no third atom bridges at over 80°. Formation energies have the Fermi level at the method's own valence edge, and exchange atoms with hcp Be and fcc Al. They leave out what the glass itself gained, where undoing the defect shows a gain. If the Be held all the change, its formal valence would be the charge plus 3. An atom's spin or share is that in its Voronoi cell.", "charges_tried": ["0", "−1"], "site": "4 of 6", "place_angstrom": [2.79, 5.4, 2.52], "bonds_of_the_Al_that_was_there_in_r2scan": "O at 1.71, O at 1.76, O at 1.77, O at 1.77 Å", "the_host_cells_atoms_by_number_of_bonds_in_r2scan": {"Al": {"4": 21, "5": 19, "6": 4}, "O": {"2": 3, "3": 55, "4": 8}}, "structure_before_relaxing_made_from_the_r2scan_host": {"lattice_angstrom": [[10.424, -0.027, -0.093], [-0.027, 10.313, 0.183], [-0.093, 0.183, 10.787]], "positions_angstrom": {"Al1": [9.85, 7.89, 7.23], "Al2": [8.38, 10.27, 3.46], "Al3": [8.18, 6.14, 5.24], "Al4": [0.93, 5.05, 7.98], "Al5": [5.69, 5.9, 3.45], "Al6": [1.79, 2.8, 6.66], "Al7": [2.08, 7.62, 9.2], "Al8": [0.08, 8.21, 1.06], "Al9": [9.79, 3.28, 1.02], "Al10": [8.71, 2.98, 4.95], "Al11": [10.12, 2.55, 9.22], "Al12": [8.47, 6.77, 2.45], "Al13": [10.08, 0.54, 0.66], "Al14": [3.24, 4.98, 10.33], "Al15": [7.33, 9.26, 1.21], "Al16": [2.07, 2.69, 1.3], "Al17": [3.7, 8.1, 3.71], "Al18": [0.57, 10.31, 8.27], "Al19": [4.55, 8.71, 7.82], "Al20": [1.11, 3.77, 4.0], "Al21": [7.0, 4.53, 1.14], "Al22": [7.27, 2.22, 7.83], "Al23": [0.56, 6.94, 4.16], "Al24": [3.09, 0.66, 7.78], "Al25": [1.94, 8.87, 6.0], "Al26": [5.42, 0.74, 9.89], "Al27": [2.8, 9.81, 0.2], "Al28": [8.32, 0.25, 6.35], "Al29": [4.83, 7.76, 10.85], "Al30": [5.78, 5.76, 9.36], "Al31": [1.36, 9.85, 2.83], "Al32": [8.49, 5.01, 8.98], "Al33": [4.83, 2.98, 2.82], "Al34": [5.96, 4.3, 5.68], "Al35": [7.58, 2.14, 2.01], "Al36": [8.29, 9.9, 9.42], "Al37": [4.92, 10.07, 2.38], "Al38": [0.58, 5.84, 0.12], "Al39": [6.44, 8.54, 5.09], "Al40": [7.16, 7.53, 7.83], "Al41": [3.32, 6.19, 6.44], "Al42": [4.75, 3.17, 8.2], "Al43": [2.83, 1.24, 3.98], "O44": [5.56, 4.17, 3.92], "O45": [1.97, 10.01, 4.57], "O46": [4.52, 1.31, 3.33], "O47": [7.72, 4.46, 5.35], "O48": [6.88, 5.97, 2.14], "O49": [10.33, 3.52, 5.09], "O50": [4.58, 10.24, 8.76], "O51": [5.96, 8.41, 6.79], "O52": [3.22, 9.2, 2.4], "O53": [8.24, 1.85, 3.64], "O54": [3.39, 2.39, 7.51], "O55": [9.81, 0.73, 9.14], "O56": [4.82, 5.53, 5.99], "O57": [9.09, 9.28, 0.43], "O58": [5.7, 8.5, 1.32], "O59": [8.51, 8.28, 8.72], "O60": [3.24, 8.37, 10.4], "O61": [0.69, 3.5, 2.28], "O62": [7.19, 5.14, 10.3], "O63": [3.4, 7.29, 7.88], "O64": [0.7, 7.7, 10.39], "O65": [2.95, 3.34, 10.73], "O66": [8.33, 1.98, 6.3], "O67": [3.35, 9.64, 6.79], "O68": [8.52, 3.22, 8.68], "O69": [0.81, 8.07, 2.81], "O70": [9.85, 5.92, 7.98], "O71": [3.28, 3.71, 2.51], "O72": [7.43, 0.41, 7.87], "O73": [9.67, 6.57, 1.18], "O74": [8.33, 7.39, 6.39], "O75": [7.07, 5.76, 8.03], "O76": [0.75, 3.31, 8.11], "O77": [4.43, 4.73, 8.86], "O78": [4.77, 5.8, 0.14], "O79": [2.07, 4.93, 6.65], "O80": [6.86, 10.19, 10.44], "O81": [9.73, 9.74, 6.96], "O82": [2.08, 0.24, 9.22], "O83": [9.32, 6.28, 3.92], "O84": [8.41, 3.87, 1.92], "O85": [2.13, 5.55, 0.95], "O86": [8.74, 1.76, 0.73], "O87": [8.11, 8.49, 2.66], "O88": [1.13, 9.77, 0.95], "O89": [5.97, 3.09, 6.9], "O90": [7.7, 9.79, 5.05], "O91": [1.84, 5.76, 9.33], "O92": [1.09, 8.53, 7.98], "O93": [2.3, 2.68, 4.87], "O94": [6.9, 0.36, 2.12], "O95": [0.58, 2.12, 0.19], "O96": [2.08, 1.26, 2.37], "O97": [9.89, 4.59, 10.34], "O98": [0.5, 7.74, 5.73], "O99": [5.18, 9.02, 3.98], "O100": [2.96, 7.53, 5.2], "O101": [1.43, 1.04, 6.93], "O102": [5.89, 2.27, 9.2], "O103": [5.72, 7.63, 9.23], "O104": [1.58, 5.5, 3.81], "O105": [10.02, 0.15, 2.51], "O106": [4.37, 0.39, 0.47], "O107": [6.69, 6.85, 4.54], "O108": [6.06, 3.04, 1.57], "O109": [4.11, 6.49, 2.99], "Be110": [2.79, 5.4, 2.52]}}, "gap_in_hse06_ev": 5.44, "gap_in_r2scan_ev": 4.34, "levels": [{"charges": "0/−1", "above_valence_edge_in_hse06_ev": 1.09, "below_conduction_edge_in_hse06_ev": 4.34, "above_valence_edge_in_r2scan_ev": 0.33, "notes_on_hse06": ["Here a carrier lies mainly on the film's atoms beyond the defect's first neighbours at charge 0, in a trap that the film has anyway or that the defect made."]}], "states_in_hse06": [{"charge": "0", "unpaired_electrons": 1, "carriers": "some trapped elsewhere in the film", "lowest_of_the_charges_tried_at_fermi_levels": "below 1.09 eV", "formation_energy_in_r2scan_ev": 2.85, "bonds_of_the_added_Be": "O at 1.58, O at 1.66, O at 1.69, O at 1.76 Å", "atoms_with_most_spin": [{"atom": "O65", "spin": 0.7, "from_the_added_atom_angstrom": 3.2, "bonds": "Al at 1.79, Al at 1.82 Å"}, {"atom": "O71", "spin": 0.28, "from_the_added_atom_angstrom": 1.8, "bonds": "Be at 1.76, Al at 1.76, Al at 1.92 Å"}], "other_minima": [{"uncorrected_energy_over_this_in_hse06_ev": 0.19, "unpaired_electrons": 1}], "unpaired_electrons_tried_in_either_method": [1], "starts": {"HSE06": 3, "r²SCAN": 9}, "largest_force_ev_per_angstrom": 0.036, "relaxed_positions_of_atoms_that_moved_over_0.15_angstrom": {"Al14": [3.25, 5.11, 10.47], "Al16": [1.96, 2.69, 1.43], "O65": [3.09, 3.38, 11.01]}}, {"charge": "−1", "unpaired_electrons": 0, "lowest_of_the_charges_tried_at_fermi_levels": "above 1.09 eV", "formation_energy_in_r2scan_ev": 3.18, "correction_included_in_hse06_ev": 0.31, "bonds_of_the_added_Be": "O at 1.59, O at 1.66, O at 1.68, O at 1.71 Å", "unpaired_electrons_tried_in_either_method": [0], "starts": {"HSE06": 1, "r²SCAN": 7}, "largest_force_ev_per_angstrom": 0.033, "relaxed_positions_of_atoms_that_moved_over_0.15_angstrom": {"Al17": [3.69, 8.01, 3.59], "Al38": [0.65, 5.82, 0.27], "O71": [3.17, 3.74, 2.61]}}]}